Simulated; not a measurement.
{"formula": "Pd3PtGe2", "space_group": "Ibam", "property": "Bader charges", "method": {"name": "r²SCAN, with Bader's analysis of the density", "program": "our DFT code", "known_error": "In our tests on over 100 crystals, our DFT code's and VASP's mean charges of an element differed by 0.01 e in the median, and by about 0.3 e at most, in perchlorates, where our DFT code's match a calculation with all the electrons."}, "notes": ["Sites are numbered by element in the order of the structure's list, and are given only where an element's atoms differ by 0.05 e or more.", "A Bader charge is not an oxidation state: in a salt it's usually smaller, and in an alloy it also counts how the atoms share the space.", "Our own script averages the atoms' charges, and gives any maximum of the density on a bond between two like atoms of a non-metal or metalloid to those atoms.", "Electrons between the atoms, as in an electride, count as an atom's unless the density has a maximum there.", "The values leave out spin–orbit coupling."], "structure": {"cell": {"a": 5.43, "b": 12.794, "c": 5.423}, "sites": [["Pd", "4a", 0, 0, 0.25], ["Pd", "8j", 0.2426, 0.1833, 0], ["Pt", "4b", 0.5, 0, 0.25], ["Ge", "8j", 0.2469, 0.3708, 0]], "relaxed_in": "r²SCAN", "starting_structure": "a calculated one from the Alexandria database"}, "values": {"mean_charges_e": {"Pd": -0.16, "Pt": -0.57, "Ge": 0.52}, "charges_of_unlike_sites_e": {"Pd1": -0.24, "Pd2": -0.12}, "mean_basin_volumes_Å3": {"Pd": 16.8, "Pt": 17.3, "Ge": 13.3}}, "ground_state": {"method": "r²SCAN", "program": "our DFT code", "energy_above_hull_meV_per_atom": 38, "magnetic_order": "none"}, "run_times": {"this_property": ["Our DFT code, r²SCAN single point with Bader charges (12 atoms, 480 k-points): 14 s on 16 vCPUs (AMD EPYC)."]}}